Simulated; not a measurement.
{"material": "Cu₃Au(111) on SrO-ended SrTiO₃(001) (cubic perovskite structure)", "family": "metal films on oxides and halides", "design": {"metal": "Cu3Au(111)", "substrate": "SrTiO3(001):SrO"}, "interface": "Cu₃Au(111) on SrO-ended SrTiO₃(001) (cubic perovskite structure)", "metal_structure": "L1₂", "model": "A clean film on a clean face, at 0 K. It is strained to a common cell with at least six of its atoms to a layer, and never to a smaller one or a multiple of that, even where the two lattices match, so it usually meets the face at many different sites. The work of adhesion is the work to part them, or twice the metal's surface energy if that is less. The contact angle follows from it by the Young–Dupré equation.", "method": "r²SCAN+rVV10 with PAW at 450 eV, in the DFT code. The learned potential PET-MAD searched for the face's reconstruction and the film's placing, and DFT relaxed the lowest that it found, with the ceramic's lower half held and the film's outer layers rigid. There is no dipole correction. Each material's crystal and surface energy, and an insulator's band edges, were calculated once beforehand, and aren't among this design's timed runs.", "check_against_measurements": {"summary": "The work of adhesion was compared with published wetting, mostly read at second hand (Harding 1970, Ogino 1973, Li 1992, Gladkikh 2015, and others). Nearly all is of liquid drops, whose works were divided by 0.78, the median ratio of the liquids' measured tensions to the calculated surface energies. On 46 pairs, changes were 0.73 J/m² off, against 0.84 for predicting none, but changes of substrate alone were no better than predicting none, and Fe, Co and Ni on silica came out about 1 J/m² too low. So the least change is supported only for a change of metal. A single contact angle, fitted to all pairs, does better, at 0.60. Pairs that reacted in the laboratory were left out, though some are allowed here, such as Ti on MgO. The angle was not scored, and the height and the barrier are unchecked. Three pairs that were found later, on Y₂O₃ and BaTiO₃, were missed by 0.4 to 0.6 J/m², and leave those figures nearly as they are. Only 16 of the listed crystals were compared, so the rest are unchecked, as are films of Sb, Bi and compounds.", "properties": {"work of adhesion": {"bar": "missed, with an error in a change of 0.73 J/m² where at most 0.45 was allowed, and 73% of signs right where 80% were needed", "least_change_taken_as_resolved": "0.8 J/m²"}}, "failed": {"a work of adhesion's change between two substrates": "an error in a change of 0.68 J/m², against a bar of 0.45 and 0.60 for predicting no change"}}, "known_limit": "The work to part is the strained film's, while the metal's surface energy is the unstrained one. The contact angle, the cap on the work of adhesion and any interface energy therefore mix the two, and may be biased where the strain changes the film's area by over 5%, as it does in this cell. The size of that bias wasn't calculated.", "warnings": ["There is no Hubbard U, and no spin unless the metal is a magnet, so electrons that pass to the oxide's cations are poorly described.", "The film is perfectly ordered, and none of its elements is let gather at a face. Its contact angle is only formal."], "work_of_adhesion_J_per_m2": 0.8, "work_to_part_J_per_m2": 0.8, "work_to_part_before_sides_relax_J_per_m2": 1.1, "work_to_part_by_PET_MAD_J_per_m2": 0.51, "given_back_as_sides_relax_J_per_m2": {"film": 0.23, "ceramic": 0.07}, "contact_angle_degrees": 120, "metal_surface_energy_J_per_m2": 1.63, "ceramic_surface_energy_mean_of_both_faces_J_per_m2": 1.43, "first_layer_above_highest_ceramic_atom_angstrom": 2.55, "first_layer_to_nearest_ceramic_atom": {"Au–Sr": {"least_angstrom": 3.18, "mean_angstrom": 3.29, "film_atoms": 3, "film_atoms_near_the_least": 3, "near_means_within_angstrom": 0.35}, "Au–O": {"least_angstrom": 3.14, "mean_angstrom": 3.16, "film_atoms": 3, "film_atoms_near_the_least": 3, "near_means_within_angstrom": 0.35}, "Au–Ti": {"least_angstrom": 4.83, "mean_angstrom": 4.84, "film_atoms": 3, "film_atoms_near_the_least": 3, "near_means_within_angstrom": 0.35}, "Cu–Sr": {"least_angstrom": 3.05, "mean_angstrom": 3.27, "film_atoms": 9, "film_atoms_near_the_least": 9, "near_means_within_angstrom": 0.35}, "Cu–O": {"least_angstrom": 2.02, "mean_angstrom": 3.05, "film_atoms": 9, "film_atoms_near_the_least": 2, "near_means_within_angstrom": 0.35}, "Cu–Ti": {"least_angstrom": 4.07, "mean_angstrom": 4.82, "film_atoms": 9, "film_atoms_near_the_least": 2, "near_means_within_angstrom": 0.35}}, "in_the_top_angstrom_of_a_cell_of_the_bare_face": "1 O and 1 Sr", "area_angstrom2": 75.9, "film_principal_strains": [0.0488, 0.0092], "angle_as_laid_between_film_shortest_in_plane_bond_and_face_shortest_repeat_degrees": 14.0, "k_mesh": [5, 2, 1], "electron_barrier_with_HSE06_edges_eV": 1.37, "ceramic_HSE06_gap_on_its_mesh_eV": 3.36, "barrier_range_over_the_middle_atoms_eV": 0.29, "barrier_definition": "The bulk's HSE06 conduction edge, lined up on the electrostatic potential at the slab's middle atoms, less the slab's r²SCAN+rVV10 Fermi level. The range is the span of those atoms' line-ups. That span is between single sites of a thin, relaxed slab, and isn't the mean's error. In 173 test designs the innermost atoms alone moved the mean by at most about 0.25 eV.", "bulk_HSE06_and_r2SCAN_edges_seconds_on_16_CPUs": 19, "crystals": ["Cu₃Au is indexed in Pm-3m, with a = 3.716 Å, as DFT relaxed it. It started from the Crystallography Open Database's entry 9013496, which PET-MAD relaxed first."], "structure_relaxed_by_PET_MAD": {"cell_angstrom": [[3.897, 3.897, 0.0], [-11.691, 7.794, 0.0], [0.0, 0.0, 29.834]], "elements": ["Sr", "Sr", "Sr", "Sr", "Sr", "O", "O", "O", "O", "O", "Ti", "Ti", "Ti", "Ti", "Ti", "O", "O", "O", "O", "O", "O", "O", "O", "O", "O", "Sr", "Sr", "Sr", "Sr", "Sr", "O", "O", "O", "O", "O", "Ti", "Ti", "Ti", "Ti", "Ti", "O", "O", "O", "O", "O", "O", "O", "O", "O", "O", "Sr", "Sr", "Sr", "Sr", "Sr", "O", "O", "O", "O", "O", "Ti", "Ti", "Ti", "Ti", "Ti", "O", "O", "O", "O", "O", "O", "O", "O", "O", "O", "Cu", "Cu", "Cu", "Cu", "Cu", "Cu", "Cu", "Cu", "Cu", "Au", "Au", "Au", "Cu", "Cu", "Cu", "Cu", "Cu", "Cu", "Cu", "Cu", "Cu", "Au", "Au", "Au", "Cu", "Cu", "Cu", "Cu", "Cu", "Cu", "Cu", "Cu", "Cu", "Au", "Au", "Au", "Cu", "Cu", "Cu", "Cu", "Cu", "Cu", "Cu", "Cu", "Cu", "Au", "Au", "Au"], "positions_angstrom": [[-7.791, 7.784, 15.11], [-3.88, 3.871, 15.125], [-3.912, 7.802, 15.113], [-11.713, 7.817, 15.13], [0.009, 3.907, 15.041], [-5.888, 5.932, 15.217], [-1.989, 1.921, 15.201], [-1.849, 5.787, 15.341], [-5.778, 9.683, 15.215], [1.877, 2.013, 15.347], [-5.855, 5.855, 13.369], [-1.952, 1.951, 13.347], [-1.949, 5.849, 13.34], [-5.844, 9.737, 13.368], [-9.744, 9.743, 13.344], [-7.791, 5.842, 13.242], [-0.005, 5.849, 13.257], [-3.877, 5.844, 13.36], [-7.807, 9.746, 13.361], [0.003, 1.947, 13.29], [-5.847, 7.796, 13.231], [-1.947, 3.902, 13.288], [-5.838, 3.888, 13.363], [-9.747, 7.808, 13.358], [1.954, 3.887, 13.273], [-7.788, 7.786, 11.306], [-3.901, 3.901, 11.31], [-3.906, 7.802, 11.306], [0.002, -0.003, 11.311], [-0.0, 3.897, 11.302], [-5.813, 5.816, 11.319], [-1.944, 1.948, 11.311], [-1.967, 5.86, 11.354], [-5.873, 9.774, 11.318], [1.96, 1.931, 11.356], [-5.846, 5.846, 9.406], [-1.949, 1.949, 9.406], [-1.949, 5.846, 9.406], [-5.846, 9.743, 9.406], [1.948, 1.949, 9.406], [-7.794, 5.846, 9.406], [0.0, 5.846, 9.406], [-3.897, 5.846, 9.406], [-7.794, 9.743, 9.406], [0.0, 1.949, 9.406], [-5.846, 7.794, 9.406], [-1.949, 3.897, 9.406], [-5.846, 3.897, 9.406], [-9.743, 7.794, 9.406], [1.948, 3.897, 9.406], [-7.781, 7.809, 7.338], [-3.884, 3.912, 7.338], [-3.884, 7.809, 7.338], [0.014, 0.015, 7.338], [0.014, 3.912, 7.338], [-5.857, 5.836, 7.431], [-1.96, 1.939, 7.431], [-1.96, 5.836, 7.431], [-5.857, 9.734, 7.431], [1.937, 1.939, 7.431], [-5.798, 5.894, 5.595], [-1.901, 1.997, 5.595], [-1.901, 5.894, 5.595], [-5.798, 9.791, 5.595], [1.996, 1.997, 5.595], [-7.84, 5.808, 5.501], [-0.046, 5.808, 5.501], [-3.943, 5.808, 5.501], [-7.84, 9.705, 5.501], [-0.046, 1.911, 5.501], [-5.888, 7.754, 5.5], [-1.991, 3.857, 5.5], [-1.991, 7.754, 5.5], [-9.785, 7.754, 5.5], [1.906, 3.857, 5.5], [-2.941, 10.735, 18.073], [-13.414, 13.39, 17.4], [-8.212, 12.007, 18.165], [-5.416, 11.381, 18.075], [-11.919, 17.876, 18.082], [-10.589, 12.695, 17.993], [-4.778, 8.943, 18.074], [-11.222, 15.485, 18.162], [-6.065, 13.933, 17.418], [-7.398, 9.481, 17.964], [-13.885, 15.971, 17.965], [-8.678, 14.687, 17.951], [-5.96, 9.971, 20.13], [-12.456, 16.434, 20.141], [-11.068, 11.263, 20.024], [-8.52, 10.562, 20.118], [-3.31, 9.285, 20.126], [-9.761, 15.812, 20.105], [-3.97, 11.917, 20.105], [-14.347, 14.483, 20.067], [-9.185, 13.254, 20.121], [-6.563, 12.62, 20.038], [-5.268, 7.366, 20.093], [-11.809, 13.825, 20.022], [-5.085, 13.024, 22.189], [-15.477, 15.622, 22.189], [-10.281, 14.323, 22.189], [-6.384, 8.477, 22.189], [-12.879, 14.972, 22.189], [-7.683, 13.673, 22.189], [-7.034, 11.075, 22.189], [-13.529, 17.57, 22.189], [-12.23, 12.374, 22.189], [-4.436, 10.426, 22.189], [-10.931, 16.921, 22.189], [-9.632, 11.725, 22.189], [-2.92, 10.859, 24.334], [-13.312, 13.457, 24.334], [-8.116, 12.158, 24.334], [-5.518, 11.508, 24.334], [-12.013, 18.004, 24.334], [-10.714, 12.807, 24.334], [-4.868, 8.91, 24.334], [-11.364, 15.405, 24.334], [-6.168, 14.106, 24.334], [-7.466, 9.56, 24.334], [-13.962, 16.055, 24.334], [-8.766, 14.756, 24.334]]}, "structure_relaxed_by_DFT": {"cell_angstrom": [[3.897, 3.897, 0.0], [-11.691, 7.794, 0.0], [0.0, 0.0, 29.834]], "elements": ["Sr", "Sr", "Sr", "Sr", "Sr", "O", "O", "O", "O", "O", "Ti", "Ti", "Ti", "Ti", "Ti", "O", "O", "O", "O", "O", "O", "O", "O", "O", "O", "Sr", "Sr", "Sr", "Sr", "Sr", "O", "O", "O", "O", "O", "Ti", "Ti", "Ti", "Ti", "Ti", "O", "O", "O", "O", "O", "O", "O", "O", "O", "O", "Sr", "Sr", "Sr", "Sr", "Sr", "O", "O", "O", "O", "O", "Ti", "Ti", "Ti", "Ti", "Ti", "O", "O", "O", "O", "O", "O", "O", "O", "O", "O", "Cu", "Cu", "Cu", "Cu", "Cu", "Cu", "Cu", "Cu", "Cu", "Au", "Au", "Au", "Cu", "Cu", "Cu", "Cu", "Cu", "Cu", "Cu", "Cu", "Cu", "Au", "Au", "Au", "Cu", "Cu", "Cu", "Cu", "Cu", "Cu", "Cu", "Cu", "Cu", "Au", "Au", "Au", "Cu", "Cu", "Cu", "Cu", "Cu", "Cu", "Cu", "Cu", "Cu", "Au", "Au", "Au"], "positions_angstrom": [[-7.787, 7.775, 15.075], [-3.885, 3.878, 15.088], [-3.916, 7.807, 15.08], [-11.705, 7.805, 15.087], [0.009, 3.903, 15.022], [-5.88, 5.934, 15.208], [-2.0, 1.918, 15.195], [-1.845, 5.785, 15.359], [-5.782, 9.695, 15.205], [1.866, 1.994, 15.363], [-5.85, 5.853, 13.35], [-1.951, 1.947, 13.337], [-1.945, 5.845, 13.306], [-5.84, 9.733, 13.345], [-9.745, 9.74, 13.31], [-7.791, 5.844, 13.232], [-0.011, 5.847, 13.25], [-3.876, 5.842, 13.348], [-7.813, 9.742, 13.349], [0.001, 1.945, 13.286], [-5.845, 7.797, 13.219], [-1.95, 3.902, 13.286], [-5.842, 3.884, 13.354], [-9.751, 7.808, 13.335], [1.951, 3.882, 13.273], [-7.786, 7.783, 11.291], [-3.9, 3.9, 11.293], [-3.907, 7.803, 11.291], [0.002, -0.003, 11.293], [0.001, 3.896, 11.287], [-5.811, 5.813, 11.322], [-1.946, 1.947, 11.314], [-1.967, 5.857, 11.355], [-5.878, 9.776, 11.32], [1.955, 1.935, 11.356], [-5.846, 5.846, 9.406], [-1.949, 1.949, 9.406], [-1.949, 5.846, 9.406], [-5.846, 9.743, 9.406], [1.948, 1.949, 9.406], [-7.794, 5.846, 9.406], [0.0, 5.846, 9.406], [-3.897, 5.846, 9.406], [-7.794, 9.743, 9.406], [0.0, 1.949, 9.406], [-5.846, 7.794, 9.406], [-1.949, 3.897, 9.406], [-5.846, 3.897, 9.406], [-9.743, 7.794, 9.406], [1.948, 3.897, 9.406], [-7.781, 7.809, 7.338], [-3.884, 3.912, 7.338], [-3.884, 7.809, 7.338], [0.014, 0.015, 7.338], [0.014, 3.912, 7.338], [-5.857, 5.836, 7.431], [-1.96, 1.939, 7.431], [-1.96, 5.836, 7.431], [-5.857, 9.734, 7.431], [1.937, 1.939, 7.431], [-5.798, 5.894, 5.595], [-1.901, 1.997, 5.595], [-1.901, 5.894, 5.595], [-5.798, 9.791, 5.595], [1.996, 1.997, 5.595], [-7.84, 5.808, 5.501], [-0.046, 5.808, 5.501], [-3.943, 5.808, 5.501], [-7.84, 9.705, 5.501], [-0.046, 1.911, 5.501], [-5.888, 7.754, 5.5], [-1.991, 3.857, 5.5], [-1.991, 7.754, 5.5], [-9.785, 7.754, 5.5], [1.906, 3.857, 5.5], [-2.945, 10.747, 18.041], [-13.442, 13.395, 17.365], [-8.174, 12.019, 18.103], [-5.409, 11.378, 18.038], [-11.948, 17.903, 18.033], [-10.569, 12.648, 17.986], [-4.772, 8.944, 18.044], [-11.227, 15.514, 18.127], [-6.064, 13.916, 17.386], [-7.396, 9.481, 17.927], [-13.887, 15.984, 17.924], [-8.684, 14.681, 17.928], [-5.956, 9.975, 20.066], [-12.459, 16.444, 20.078], [-11.092, 11.262, 20.005], [-8.534, 10.578, 20.042], [-3.31, 9.281, 20.068], [-9.767, 15.812, 20.05], [-3.972, 11.924, 20.052], [-14.356, 14.466, 20.0], [-9.189, 13.238, 20.058], [-6.561, 12.624, 19.987], [-5.276, 7.371, 20.044], [-11.812, 13.835, 19.958], [-5.083, 13.023, 22.106], [-15.475, 15.621, 22.106], [-10.279, 14.322, 22.106], [-6.382, 8.477, 22.106], [-12.877, 14.972, 22.106], [-7.681, 13.673, 22.106], [-7.032, 11.075, 22.106], [-13.527, 17.57, 22.106], [-12.228, 12.374, 22.106], [-4.434, 10.425, 22.106], [-10.929, 16.92, 22.106], [-9.63, 11.724, 22.106], [-2.918, 10.858, 24.251], [-13.31, 13.456, 24.251], [-8.114, 12.157, 24.251], [-5.516, 11.508, 24.251], [-12.011, 18.003, 24.251], [-10.712, 12.807, 24.251], [-4.867, 8.91, 24.251], [-11.362, 15.405, 24.251], [-6.166, 14.106, 24.251], [-7.465, 9.559, 24.251], [-13.96, 16.054, 24.251], [-8.764, 14.755, 24.251]]}, "run_times": ["search of a film's placings with PET-MAD (123 atoms): 107 s on 16 vCPUs (AMD EPYC).", "r²SCAN+rVV10 relaxation of a slab, 5 runs (48 to 123 atoms): 45 to 865 s each on 16 vCPUs (AMD EPYC, Intel Xeon).", "r²SCAN+rVV10 levels of a slab (123 atoms): 237 s on 16 vCPUs (Intel Xeon)."]}